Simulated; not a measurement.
{"formula": "RbH5P2O8", "space_group": "C2/c", "property": "dielectric response", "method": {"name": "r²SCAN perturbation theory, at 0 K", "program": "dft", "known_error": "In our tests against measurements, in r²SCAN, electronic permittivities of main-group and closed-shell compounds were typically 4% too high (65 crystals), but no tested crystal was molecular or hydrogen-bonded."}, "notes": ["The indices and the reflectance, at normal incidence, hold well below the gap and above the vibrations, and the polarisability is by Clausius and Mossotti's relation. A single permittivity is a mean over directions, and the single index and the reflectance follow from the mean electronic permittivity. The principal indices are listed lowest first, and the birefringence is their spread.", "Tensors have x along a and y in the plane of a and b, and a Born tensor is that of the atom at its site's listed position, with a row for each direction of the field. An element's sites are numbered in the structure's order.", "The listed frequencies are harmonic, at Γ and transverse, with each degenerate set given once, and a negative one is imaginary. Stability away from Γ wasn't calculated.", "The remaining notes are on the crystal's structure and ground state.", "The gap in r²SCAN is typically 20 to 30% too narrow, by our tests."], "caution": "Some of these results are doubtful; see the notes after them.", "structure": {"cell": {"a": 10.263, "b": 7.778, "c": 9.578, "beta": 102.03}, "sites": [["Rb", "4a", 0, 0, 0], ["H", "4e", 0, 0.304, 0.25], ["H", "8f", 0.1574, 0.4599, 0.4804], ["H", "8f", 0.181, 0.2619, 0.8209], ["P", "8f", 0.1822, 0.4469, 0.1981], ["O", "8f", 0.0819, 0.2994, 0.1777], ["O", "8f", 0.1497, 0.4153, 0.5766], ["O", "8f", 0.179, 0.1311, 0.8136], ["O", "8f", 0.1897, 0.4573, 0.8368]], "relaxed_in": "r²SCAN", "starting_structure": "a calculated one from the Materials Project"}, "values": {"static_permittivity": null, "electronic_permittivity": 2.22, "ionic_permittivity": null, "refractive_index": 1.49, "principal_refractive_indices": [1.459, 1.497, 1.517], "birefringence": 0.058, "reflectance_below_the_gap": 0.039, "electronic_polarisability_Å3_per_formula_unit": 12.9, "static_permittivity_tensor": null, "electronic_permittivity_tensor": [[2.19, 0, -0.08], [0, 2.24, 0], [-0.08, 0, 2.24]], "born_charges_e": [{"site": "Rb", "mean": 1.26, "tensor": [[1.28, 0.1, 0.05], [0.07, 1.28, 0.1], [0.06, 0.06, 1.23]]}, {"site": "H1", "mean": 1.07, "tensor": [[2.15, 0, -1.19], [0, 0.28, 0], [-0.77, 0, 0.79]]}, {"site": "H2", "mean": 0.79, "tensor": [[0.5, 0.13, -0.33], [0.06, 0.3, -0.11], [-0.42, -0.39, 1.56]]}, {"site": "H3", "mean": 0.83, "tensor": [[0.31, -0.32, -0.02], [-0.05, 1.89, 0.07], [-0.01, -0.07, 0.3]]}, {"site": "P", "mean": 3.21, "tensor": [[3.16, 0.33, -0.03], [-0.31, 3.17, 0.35], [-0.13, -0.08, 3.29]]}, {"site": "O1", "mean": -1.58, "tensor": [[-2.25, -0.59, 0.46], [-0.34, -1.39, -0.17], [0.34, -0.05, -1.12]]}, {"site": "O2", "mean": -1.35, "tensor": [[-0.82, 0.01, 0.2], [-0.05, -1.11, -0.29], [0.18, -0.33, -2.13]]}, {"site": "O3", "mean": -1.44, "tensor": [[-1.62, 0.46, 0.1], [0.55, -1.84, -0.11], [0.1, 0.04, -0.86]]}, {"site": "O4", "mean": -1.62, "tensor": [[-0.99, 0.2, 0.19], [-0.04, -1.81, 0.4], [0.3, 0.25, -2.04]]}], "infrared_active_frequencies_cm-1": [-418, 34, 36, 69, 75, 79, 88, 89, 94, 113, 134, 150, 194, 263, 274, 309, 334, 387, 417, 428, 488, 490, 524, 529, 646, 656, 813, 816, 891, 905, 934, 962, 974, 991, 1085, 1085, 1135, 1192, 1228, 1267, 1275, 1316, 1348, 1373, 2664, 2751, 2984, 3101], "permittivity_that_each_adds": null, "other_optical_frequencies_cm-1": [-403, 50, 58, 78, 83, 92, 129, 130, 154, 178, 226, 287, 311, 332, 384, 386, 457, 483, 496, 524, 539, 647, 660, 842, 845, 888, 912, 962, 975, 1002, 1007, 1046, 1117, 1142, 1211, 1248, 1265, 1293, 1297, 1360, 1375, 2652, 2692, 2981, 3071], "highest_polar_longitudinal_frequency_cm-1": 3102}, "ground_state": {"method": "r²SCAN", "program": "dft", "energy_above_hull_meV_per_atom": 0, "magnetic_order": "none"}, "notes_on_the_results": {"notes": ["The static permittivity is too unsure to count as a result. A vibration at Γ is imaginary, at 418i cm⁻¹, so in r²SCAN the crystal would distort, unless zero-point motion or heat holds it. The ions' response holds only at a minimum. Moving the atoms along the vibration at 418i cm⁻¹ would lower the space group to Cc. From the electrons and the real vibrations alone, the static permittivity would be 6.46 along b, and from 6.20 to 6.76 in the plane of a and c, with a mean of 6.48. That leaves out a polar vibration that came out imaginary or at zero, so a real crystal's value may be far higher for a field along that vibration's dipole.", "The lowest optical vibration's kinetic energy is 56% H, 25% O and 19% P, and the highest one's 93% H.", "By site, the lowest vibration's kinetic energy is 53% H1, 19% P and 14% O3.", "A proton lies in a short hydrogen bond, which harmonic vibrations describe poorly.", "The structure's symmetry forbids piezoelectricity."]}, "run_times": {"this_property": ["r²SCAN DFPT Γ-point phonons, permittivity and Born charges with their ground state (32 atoms, 30 k-points, further k-points of its own for the field's response): 72 s on 16 vCPUs (Intel Xeon)."]}}